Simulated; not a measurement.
{"formula": "Ag2SnTeSe2", "space_group": "Cmc2_1", "property": "lattice thermal conductivity", "of": {"temperature_K": 600}, "method": {"name": "the phonons' Boltzmann equation by relaxation times, with three-phonon and isotope scattering, and wave-like tunnelling between branches, on forces from r²SCAN+rVV10", "program": "The DFT code and phono3py 4.13, with our own scripts for the force constants", "known_error": "In our tests near 300 K, some in PBEsol, crystals that were too anharmonic for this method or had imaginary modes came out at 0.3 to 4 times the measured value."}, "notes": ["Te and Se are ordered here on sites with like surroundings, over which a real sample may mix them at random. The conductivity is the ordered model's. Scattering by disorder is left out, so the disordered alloy's may be several times lower, above all where it mixes unlike masses.", "Wavevectors q are in the reciprocal axes of the conventional cell.", "The values leave out spin–orbit coupling.", "The remaining notes are on the crystal's structure and ground state.", "The ground state's two gaps alone don't show whether spin–orbit coupling has inverted the bands.", "r²SCAN+rVV10 puts Cu's and Ag's filled d levels too high, so such a compound's gap is typically 0.6 to 1.1 eV too narrow, and can close."], "caution": "Some of these results are doubtful; see the notes after them.", "structure": {"cell": {"a": 12.781, "b": 7.557, "c": 7.246}, "sites": [["Ag", "8b", 0.1724, 0.1549, 0], ["Sn", "4a", 0, 0.3161, 0.4534], ["Te", "4a", 0, 0.3271, 0.8446], ["Se", "8b", 0.1682, 0.1672, 0.3611]], "relaxed_in": "r²SCAN+rVV10", "starting_structure": "a calculated one from the Alexandria database"}, "values": {"conductivity_W_per_m_K": null}, "ground_state": {"method": "r²SCAN+rVV10", "program": "dft", "energy_above_hull_meV_per_atom": 61, "magnetic_order": "none"}, "notes_on_the_results": {"notes": ["The conductivity isn't settled, since the fitted force constants give imaginary phonons, among them one of 2i cm⁻¹ at q = (0, 0, 1/2) (in the Brillouin zone of Cmc2_1), with 64% of its kinetic energy on Ag, 23% on Se and 12% on Te, which may be the fit's error or a real instability.", "With the imaginary modes simply left out, phono3py gives 0.28 W/(m K) at 600 K, as a mean over directions, with principal values from 0.27 to 0.31. That is by relaxation times and tunnelling, and without four-phonon scattering. It may be far off, and counts as no value. In our test in DFT, five real crystals with modes of up to 110i cm⁻¹ came out at 0.3 to 1.9 times their measured conductivities.", "In its harmonic spectrum, by frozen waves, a mode at Γ or on the zone's boundary is too soft, beside the calculation's noise, to be sure of its frequency or that it's real."]}, "run_times": {"this_property": ["Drawing of randomly displaced supercells: 1 s on 4 vCPUs (Intel Xeon).", "r²SCAN+rVV10 single point, 66 runs: from 65 s (36 atoms, 24 k-points) to 8.1 min (60 atoms, 12 k-points) on 4 vCPUs, summing to 2.7 h.", "r²SCAN+rVV10 single point, 44 runs: from 30 s (48 atoms, 16 k-points) to 2.2 min (60 atoms, 16 k-points) on 16 vCPUs, summing to 38 min.", "r²SCAN+rVV10 single point, 12 runs: from 4 s (36 atoms, 3×3×3 k-mesh) to 5 s (60 atoms, 25 k-points) on one H100 GPU, summing to 52 s.", "phono3py, harmonic phonons, after a fit of force constants to given forces (12 atoms, 810 q-points): 55 s on 16 vCPUs (Intel Xeon).", "phono3py, phonon Boltzmann transport by relaxation times with three-phonon scattering, after a fit of force constants to given forces (12 atoms, 810 q-points): 3.0 min on 16 vCPUs (Intel Xeon).", "Together these used 22 vCPU-hours and 52 s of an H100."]}}